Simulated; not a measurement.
{"formula": "Y4O(NO3)(OH)9", "space_group": "P2_1", "property": "spin–orbit splittings at the band edges", "method": {"name": "r²SCAN with spin–orbit coupling", "program": "dft", "known_error": "In our tests on 11 semiconductors with no atom heavier than tellurium, r²SCAN's split-off energies were typically 5% under the measured ones (in Carrier and Wei, arXiv:cond-mat/0403409), while its gaps are usually too narrow, and its spin splittings have had only one test against measurement (Sakano et al., arXiv:1205.3005)."}, "notes": ["The bands, and so the gap, were made self-consistent with spin–orbit coupling, with no atom moved.", "Coordinates of k are in the reciprocal axes of the conventional cell.", "The remaining notes are on the crystal's structure and ground state.", "The gap in r²SCAN is typically 20 to 30% too narrow, by our tests."], "values": {"r²SCAN_gap_without_the_coupling_eV": 3.95, "r²SCAN_gap_with_the_coupling_eV": 3.95, "valence_top_at": "zone-boundary point k = (0, 0, 0.5)", "conduction_bottom_at": "zone-boundary point k = (0.5, 0, −0.5)", "valence_spin_splitting_meV": 0, "valence_spin_splitting_coefficient_α_eV_Å": "under 0.05", "conduction_spin_splitting_meV": 0}, "structure": {"cell": {"a": 3.623, "b": 16.411, "c": 9.362, "beta": 101.37}, "sites": [["N", "2a", 0.1955, 0.0006, 0.2542], ["H", "2a", 0.0199, 0.4784, 0.0657], ["H", "2a", 0.0708, 0.1593, 0.1454], ["H", "2a", 0.0871, 0.8501, 0.1667], ["H", "2a", 0.2945, 0.548, 0.5135], ["H", "2a", 0.3169, 0.3582, 0.5963], ["H", "2a", 0.2755, 0.9095, 0.5248], ["H", "2a", 0.36, 0.6868, 0.7045], ["H", "2a", 0.4786, 0.893, 0.9458], ["H", "2a", 0.6354, 0.0596, 0.0452], ["Y", "2a", 0.1325, 0.3297, 0.273], ["Y", "2a", 0.2069, 0.722, 0.4003], ["Y", "2a", 0.368, 0.0399, 0.7328], ["Y", "2a", 0.4704, 0.2272, 0.9466], ["O", "2a", 0.0502, 0.2135, 0.1034], ["O", "2a", 0.0224, 0.9624, 0.1449], ["O", "2a", 0.1202, 0.0733, 0.2736], ["O", "2a", 0.0811, 0.47, 0.1699], ["O", "2a", 0.0939, 0.791, 0.175], ["O", "2a", 0.2116, 0.5764, 0.422], ["O", "2a", 0.259, 0.3105, 0.5355], ["O", "2a", 0.3275, 0.7367, 0.6497], ["O", "2a", 0.3174, 0.9104, 0.6294], ["O", "2a", 0.351, 0.1753, 0.7194], ["O", "2a", 0.443, 0.9649, 0.3454], ["O", "2a", 0.4967, 0.0899, 0.964], ["O", "2a", 0.4547, 0.8399, 0.9019]], "relaxed_in": "r²SCAN", "starting_structure": "a calculated one from the Materials Project"}, "ground_state": {"method": "r²SCAN", "program": "dft", "energy_above_hull_meV_per_atom": 0, "magnetic_order": "none"}, "notes_on_the_results": {"notes": ["Without the coupling, neither edge is a threefold level that lies clear of the other bands, so no split-off energy is given.", "Spins at the valence edge: the band's two branches lie within 1 meV of each other. Near the zone-boundary point k = (0, 0, 0.5) they have no splitting that is linear in k, or one with a coefficient under 0.05 eV Å. The fit gives about 0.010, which is too small to be resolved here.", "Spins at the conduction edge: the band's two branches lie within 1 meV of each other. At the zone-boundary point k = (0.5, 0, −0.5) the level is fourfold, or nearly, so no one linear coefficient describes it."]}, "run_times": {"this_property": ["r²SCAN+SOC single point with band energies (54 atoms, 20 k-points, with a search for the band edges over many further k-points): 3.0 min on 16 vCPUs (AMD EPYC)."]}}